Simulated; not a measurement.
{"film": "amorphous MgAl₂O₄", "guest": "Re", "charge": "+2", "method": "Plane-wave PAW DFT in our DFT code, at Γ, in fixed periodic cells with one added atom of the guest. Many starts were proposed by a learned potential, and r²SCAN found every structure here, with a cutoff of 330 eV, coarse grids and a held total spin. Energies are single points at those structures, with a free spin and the program's search for lower electronic states, in r²SCAN, r²SCAN+rVV10 and PBEsol at 570 eV, and in HSE06 and DD-PBE0 at 510 eV. (The cutoffs are smooth, and the program's warnings quote their upper ends, 10% higher.) Another method may prefer another site, spin or path than r²SCAN's. DD-PBE0 is PBE0 with 1/ε∞ of exact exchange, here 0.36. A full shell with a wide gap was tested for a magnetic state only in r²SCAN. There is no spin–orbit coupling, and no thermal or zero-point term. A cell's highest filled and lowest empty Kohn–Sham levels are given where they lie at the guest, shifted for its images, which can put them outside the gap.", "cells": "The film is modelled by 6 periodic cells, with no surface, which were chosen from 8 for a low energy and a wide gap. First the learned potential PET-MAD-S 1.6 quenched them from the melt at a median rate of about 60 K/ps, with springs to keep hot anions from pairing. r²SCAN, in an earlier build of our DFT code, then aged each by keeping whichever of over 100 local disturbances lowered it, and r²SCAN+rVV10 relaxed it to zero stress. This record uses 2 of them.", "check_against_measurements": "This film and charge haven't been checked. In the method's main check, which it missed, singly charged ions' barriers in SiO₂ and As₂Se₃ were about a quarter too low. Six looser comparisons were from 56% too low to 31% too high, and four disputed or doubtful measurements were missed by factors of 2 to 9.", "known_errors": "Cells' barriers scatter by a median 21% of their mean. A missed chain leaves a barrier too high, and a missed site too low. Searched twice as hard from another seed, 11 barriers under 2.8 eV moved by a mean of 7% (37% at worst). Higher ones are usually too high: 11 moved by a mean of 12% (39% at worst), mostly downwards. The RPA, at r²SCAN's structures, differed from 113 full shells' barriers by a mean of 4%, and VASP's r²SCAN from 14 barriers by 1%. In cells four times as large, 9 barriers at charge +1 moved by a mean of 1.4%, and 3 other saddles weren't found again. Real films have rarer and deeper traps, and other defects, than a few small cells do.", "film_alone": {"atoms_in_a_cell": {"Al": 30, "Mg": 15, "O": 60}, "density_g_per_cm3": 3.11, "r²SCAN_permittivity_at_Γ_as_a_median_of_three_cells": {"static": 8.49, "optical": 2.79}, "gap_at_Γ_eV": {"r²SCAN": 4.29, "r²SCAN+rVV10": 4.22, "PBEsol": 3.54, "HSE06": 5.33, "DD-PBE0": 7.17}}, "definitions": "A cell's barrier is the highest top on the lowest chain of hops found that takes the guest from its lowest site to a site at least 10 Å away, and counts from the lowest site. The search, in r²SCAN, pulled the guest from the low sites in many directions, ran elastic bands between some of them, converged the saddles that mattered, and relaxed to both sides of each. The other methods were run only at the first site and r²SCAN's one or two highest tops, so they can miss their own highest. It's that atom's own barrier, with no field and no other defect. The charge is the whole cell's, and the barrier has no correction for its images. The film's strain energy is that of its atoms as they stand, with the guest taken away, over the untouched film. Its lasting change compares the last site with the first, each emptied and relaxed. Two of the film's atoms count as bonded up to 0.33 Å over their covalent radii's sum, unless both are Si, Ge, B or P and they share two or more N, O or C neighbours. A bond is listed as broken or made only if their distance also changes by over 0.5 Å, and a metal's contacts with metals, Si or Ge aren't listed.", "this_charge's_mean_energy_over_the_stablest_at_mid-gap_eV": {"r²SCAN": 0.0, "HSE06": 0.02}, "mean_barrier_eV": {"r²SCAN": 3.58, "r²SCAN+rVV10": 3.61, "PBEsol": 3.46, "HSE06": 3.63, "DD-PBE0": 3.73}, "methods_spread_percent_of_r²SCAN's": 8, "methods_agree_on_the_cells'_order": true, "rates": {"about": "log₁₀ of the rate a second of such a move, from each method's mean barrier, with an assumed prefactor of 10¹³ a second, no field, and the film and the charge unchanged. An error of 0.2 eV is 1.5 powers of ten at 400 °C.", "100 °C": {"r²SCAN": -35.4, "r²SCAN+rVV10": -35.8, "PBEsol": -33.7, "HSE06": -36.0, "DD-PBE0": -37.4, "r²SCAN's_slowest_and_fastest_cells": [-40.4, -30.4]}, "400 °C": {"r²SCAN": -13.8, "r²SCAN+rVV10": -14.0, "PBEsol": -12.9, "HSE06": -14.2, "DD-PBE0": -14.9, "r²SCAN's_slowest_and_fastest_cells": [-16.6, -11.1]}}, "by_cell": {"cell 1": {"search": "10 paths that a learned potential proposed, 421 pulls and 13 bands met 244 sites and 45 converged saddles, in 18,097 force calls, of which the last 4,802 gained little or nothing.", "barrier_eV": {"r²SCAN": 3.95, "r²SCAN+rVV10": 3.95, "PBEsol": 3.66, "HSE06": 3.95, "DD-PBE0": 4.12}, "r²SCAN": {"lowest_site": {"film's_bonds_changed": {"broken": {"Al–O": 13, "Mg–O": 7}, "made": {"Al–O": 14, "Mg–O": 9}}, "neighbours_Å": "O 1.94, O 1.95, O 2.08, O 2.73, Al 2.83", "guest's_Bader_charge_e": 1.11, "cell's_moment_μB": 3.0, "guest's_Hirshfeld_moment_μB": 2.41, "highest_filled_level": {"over_the_film's_valence_edge_eV": 1.27, "share_on_the_guest": 0.58}, "lowest_empty_level": {"over_the_film's_valence_edge_eV": 3.32, "share_on_the_guest": 0.58}, "film's_strain_energy_eV": 5.05, "atoms_within_3.6_Å_of_the_guest_xyz": "O 1.64 -0.16 1.02; O -0.71 -0.81 -1.62; O -0.28 1.31 1.59; O -0.82 2.36 -1.08; Al 0.87 2.07 -1.71; O -2.66 0.94 0.36; Al -1.98 1.08 1.97; Al 2.93 0.86 0.39; Mg 1.43 -1.82 2.15; Al -2.53 1.48 -1.45; Mg -0.63 3.11 0.82; O 2.48 1.99 -0.87; O 2.49 -1.58 -1.53; Mg 1.32 1.20 2.82; Al -1.43 -2.40 -1.90; O -2.07 -0.49 2.76; O 1.07 1.16 -3.22"}, "highest_top": {"distance_from_the_lowest_site_Å": 9.2, "film's_bonds_changed_since_then": {"broken": {"Al–O": 17, "Mg–O": 15}, "made": {"Al–O": 16, "Mg–O": 12}}, "neighbours_Å": "O 1.85, O 1.92, Al 2.60, O 2.71", "guest's_Bader_charge_e": 1.03, "cell's_moment_μB": 3.0, "guest's_Hirshfeld_moment_μB": 2.44, "highest_filled_level": {"over_the_film's_valence_edge_eV": 0.43, "share_on_the_guest": 0.51}, "lowest_empty_level": {"over_the_film's_valence_edge_eV": 2.06, "share_on_the_guest": 0.6}, "film's_strain_energy_eV": 6.3, "atoms_within_3.6_Å_of_the_guest_xyz": "O -0.62 1.70 -0.41; O 0.40 -1.75 -0.67; Al -1.33 -0.63 -2.14; O 2.62 -0.43 0.55; Mg -1.31 -2.50 -0.06; Al 2.16 -1.85 -0.32; O -1.38 -1.81 1.80; O 1.19 0.98 2.50; O 2.02 2.21 0.30; O -2.69 -1.30 -0.92; Al 0.66 2.99 -0.67; O 2.42 0.96 -1.88; O -1.67 1.05 -2.62; Al -2.34 2.03 -1.18; Al 2.38 -0.27 2.30; O 0.09 -0.49 -3.43; O -3.08 1.57 0.36; Mg -1.79 2.64 1.50; Al 1.32 2.71 1.96"}, "hops": [{"top_eV": 3.84, "top_is": "the highest point of a pull or a band, as no saddle converged", "neighbours_at_the_top_Å": "O 1.84, O 1.84, Al 2.54, Mg 3.24", "next_site_eV": 2.1, "neighbours_there_Å": "O 1.97, O 2.00, O 2.18, O 2.25, Al 2.63", "guest_moves_Å": 2.1, "film's_largest_move_Å": 1.6, "lesser_sites_passed": 2}, {"top_eV": 3.25, "neighbours_at_the_top_Å": "O 1.97, O 2.02, O 2.11, Al 2.38, O 2.49, O 2.57", "next_site_eV": 1.83, "neighbours_there_Å": "O 1.99, O 1.99, O 2.05, O 2.07, Al 2.40", "guest_moves_Å": 1.3, "film's_largest_move_Å": 1.5}, {"top_eV": 3.87, "neighbours_at_the_top_Å": "O 1.89, O 1.91, O 2.18, Al 2.49", "next_site_eV": 0.12, "neighbours_there_Å": "O 1.99, O 2.05, O 2.05, O 2.09", "guest_moves_Å": 4.0, "film's_largest_move_Å": 1.6, "lesser_sites_passed": 6}, {"top_eV": 3.1, "neighbours_at_the_top_Å": "O 2.03, O 2.10, O 2.15, O 2.22, Al 3.25", "next_site_eV": 1.65, "neighbours_there_Å": "O 1.93, O 2.01, O 2.13, O 2.14, Al 2.49, O 2.53, O 2.73", "guest_moves_Å": 3.0, "film's_largest_move_Å": 1.7, "lesser_sites_passed": 3}, {"top_eV": 3.44, "top_is": "the highest point of a pull or a band, as no saddle converged", "neighbours_at_the_top_Å": "O 1.98, O 1.99, O 2.06, O 2.25, Al 2.40, O 2.48", "next_site_eV": 1.37, "neighbours_there_Å": "O 1.98, O 1.99, O 2.03, O 2.13, Al 2.61, O 2.64", "guest_moves_Å": 2.8, "film's_largest_move_Å": 1.2, "lesser_sites_passed": 6}, {"top_eV": 3.95, "neighbours_at_the_top_Å": "O 1.85, O 1.92, Al 2.60, O 2.71", "next_site_eV": 2.26, "neighbours_there_Å": "O 1.96, O 2.04, O 2.13, O 2.16, Al 2.53", "guest_moves_Å": 2.6, "film's_largest_move_Å": 2.8, "lesser_sites_passed": 2}], "film's_bonds_changed_at_the_end": {"broken": {"Al–O": 18, "Mg–O": 16}, "made": {"Al–O": 17, "Mg–O": 14}}, "lasting_change_in_the_film_eV": 0.3}}, "cell 2": {"search": "9 paths that a learned potential proposed, 305 pulls and 21 bands met 239 sites and 42 converged saddles, in 18,022 force calls, of which the last 4,675 gained little or nothing.", "barrier_eV": {"r²SCAN": 3.21, "r²SCAN+rVV10": 3.26, "PBEsol": 3.26, "HSE06": 3.31, "DD-PBE0": 3.34}, "r²SCAN": {"lowest_site": {"film's_bonds_changed": {"broken": {"Al–O": 2, "Mg–O": 10}, "made": {"Al–O": 3, "Mg–O": 8}}, "neighbours_Å": "O 1.96, O 2.07, O 2.09, O 2.12, Mg 2.77", "guest's_Bader_charge_e": 1.09, "cell's_moment_μB": 3.0, "guest's_Hirshfeld_moment_μB": 2.37, "highest_filled_level": {"over_the_film's_valence_edge_eV": 1.23, "share_on_the_guest": 0.63}, "lowest_empty_level": {"over_the_film's_valence_edge_eV": 3.36, "share_on_the_guest": 0.6}, "film's_strain_energy_eV": 4.92, "atoms_within_3.6_Å_of_the_guest_xyz": "O 1.58 1.13 0.26; O -0.97 1.51 1.03; O 1.56 -1.20 -0.68; O -1.99 -0.71 0.20; Mg 1.02 0.07 2.57; Al -2.62 1.07 0.32; Mg 0.55 2.80 0.44; Mg -0.96 -2.04 1.82; Al 1.64 -2.24 0.88; O -0.89 0.24 -2.81; Al 3.05 0.16 0.11; O 0.05 -3.09 0.44; O -1.01 -0.36 2.95; Al -1.23 1.91 -2.33; O 0.05 2.88 -1.54; Al 1.71 -1.76 -2.36; O 0.97 -2.16 2.54; O -2.60 2.13 -1.15; O 3.12 -1.19 1.25; O 0.15 -2.57 -2.49"}, "highest_top": {"distance_from_the_lowest_site_Å": 6.7, "film's_bonds_changed_since_then": {"broken": {"Al–O": 3, "Mg–O": 9}, "made": {"Al–O": 2, "Mg–O": 11}}, "neighbours_Å": "O 1.84, O 2.00, O 2.58, Mg 2.67, Al 2.76", "guest's_Bader_charge_e": 0.99, "cell's_moment_μB": 3.0, "guest's_Hirshfeld_moment_μB": 2.38, "highest_filled_level": {"over_the_film's_valence_edge_eV": 0.56, "share_on_the_guest": 0.59}, "lowest_empty_level": {"over_the_film's_valence_edge_eV": 1.93, "share_on_the_guest": 0.59}, "film's_strain_energy_eV": 3.95, "atoms_within_3.6_Å_of_the_guest_xyz": "O -0.53 1.47 -0.97; O 1.26 -1.52 -0.27; O -1.76 -0.65 1.77; Mg 0.25 -1.12 -2.41; Al -0.42 0.10 2.73; O 0.80 -1.17 2.42; Al 0.80 -2.46 1.21; O 2.27 0.53 -1.68; Al 2.80 -0.52 -0.41; Mg -1.31 2.55 0.74; O -0.43 1.87 2.34; Al 1.14 1.56 -2.50; O 2.93 0.08 1.22; O -1.39 -2.06 -2.04; O -0.75 -3.15 1.02; O -3.03 1.70 0.56; O 0.02 0.56 -3.49; Mg -1.81 1.50 -2.68; Al -3.18 0.33 1.64"}, "hops": [{"top_eV": 1.47, "neighbours_at_the_top_Å": "O 1.94, O 1.98, O 2.20, O 2.56, O 2.59", "next_site_eV": 0.16, "neighbours_there_Å": "O 1.97, O 2.08, O 2.08, O 2.09, Mg 2.77", "guest_moves_Å": 0.1, "film's_largest_move_Å": 0.9, "lesser_sites_passed": 2}, {"top_eV": 1.7, "neighbours_at_the_top_Å": "O 1.94, O 2.04, O 2.21, O 2.41", "next_site_eV": 0.55, "neighbours_there_Å": "O 2.05, O 2.06, O 2.06, O 2.15, O 2.73, Mg 2.84", "guest_moves_Å": 0.4, "film's_largest_move_Å": 0.9, "lesser_sites_passed": 2}, {"top_eV": 2.68, "neighbours_at_the_top_Å": "O 2.00, O 2.00, O 2.08, O 2.13, Mg 3.08", "next_site_eV": 1.27, "neighbours_there_Å": "O 2.00, O 2.03, O 2.03, O 2.04", "guest_moves_Å": 2.6, "film's_largest_move_Å": 3.0, "lesser_sites_passed": 2}, {"top_eV": 3.18, "neighbours_at_the_top_Å": "O 1.83, O 1.89, Al 2.47, O 2.71", "next_site_eV": 1.36, "neighbours_there_Å": "O 2.02, O 2.10, O 2.15, O 2.21, Mg 2.97", "guest_moves_Å": 4.3, "film's_largest_move_Å": 1.2, "lesser_sites_passed": 4}, {"top_eV": 3.21, "neighbours_at_the_top_Å": "O 1.84, O 2.00, O 2.58, Mg 2.67, Al 2.76", "next_site_eV": 0.83, "neighbours_there_Å": "O 2.01, O 2.02, O 2.04, O 2.08, Mg 2.74", "guest_moves_Å": 4.1, "film's_largest_move_Å": 1.6, "lesser_sites_passed": 5}, {"top_eV": 3.13, "neighbours_at_the_top_Å": "O 1.98, O 2.02, O 2.11, O 2.12", "next_site_eV": 2.89, "neighbours_there_Å": "O 1.92, O 2.02, O 2.08, O 2.16, Mg 2.88", "guest_moves_Å": 3.2, "film's_largest_move_Å": 1.2, "lesser_sites_passed": 3}], "film's_bonds_changed_at_the_end": {"broken": {"Al–O": 2, "Mg–O": 7}, "made": {"Al–O": 3, "Mg–O": 9}}, "lasting_change_in_the_film_eV": -1.19}}}, "run_times": ["further relaxations at one charge, in r²SCAN at the searches' cutoff, in our DFT code, 2 runs (106 atoms): 135 to 157 s each on one H100.", "a stretch of the search for hops, in r²SCAN at the searches' cutoff, in our DFT code, 4 runs (106 atoms): 668 to 2,261 s each on one H100.", "searches for saddles and their ends with a learned potential, and not DFT, 4 runs (106 atoms): 658 to 848 s each on one shared H100.", "saddles from proposed paths, in r²SCAN at the searches' cutoff, in our DFT code, 2 runs (106 atoms): 422 to 540 s each on one H100.", "single points in r²SCAN, with the search for lower states, in our DFT code, 8 runs (105 to 106 atoms): 50 to 871 s each on 8 vCPUs (AMD EPYC 9755, AMD EPYC 9845).", "single points in r²SCAN, then r²SCAN+rVV10, then PBEsol, with the search for lower states, in our DFT code, 6 runs (106 atoms): 177 to 511 s each on 8 vCPUs (AMD EPYC 9755).", "single points in HSE06, then DD-PBE0, with the search for lower states, in our DFT code, 6 runs (106 atoms): 34 to 75 s each on one H100.", "relaxations of the film with the guest taken out, in r²SCAN at the searches' cutoff, in our DFT code, 2 runs (105 atoms): 199 to 265 s each on 4 vCPUs (AMD EPYC 9755)."]}